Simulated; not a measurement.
{"formula": "C11H10Cl4N2Pd", "space_group": "P-1", "property": "electric field gradients and quadrupole couplings", "method": {"name": "r²SCAN+rVV10", "program": "dft", "known_error": "In our tests on 74 crystals, 83 quadrupole couplings of various elements lay typically 10% from the measured ones, and within 25% four times in five, though small ones can be far off."}, "notes": ["The gradients are for atoms at rest. Vzz is the tensor's principal value of largest size. A coupling is the size of eQVzz/h, for the isotope's tabulated quadrupole moment Q (Stone, IAEA, INDC(NDS)-0833, 2021). A site's number counts its element's sites in the structure's order.", "Our tests had no ²H, and no ¹⁴N in a molecule. Where water or a CH₃, NH₃ or NH₄ group turns, a measured coupling is an average, and can be far smaller.", "The remaining notes are on the crystal's structure and ground state.", "In a crystal of molecules, the gap in r²SCAN+rVV10 was typically 35 to 45% narrower than by G₀W₀ in our tests."], "caution": "Some of these results are doubtful; see the notes after them.", "structure": {"cell": {"a": 8.671, "b": 9.041, "c": 9.848, "alpha": 72.27, "beta": 65.35, "gamma": 81.01}, "sites": [["N", "2i", 0.0188, 0.1419, 0.2176], ["N", "2i", 0.2107, 0.9796, 0.3609], ["H", "2i", 0.0296, 0.6683, 0.3768], ["H", "2i", 0.0528, 0.6422, 0.8903], ["H", "2i", 0.128, 0.2036, 0.7286], ["H", "2i", 0.2282, 0.5325, 0.4992], ["H", "2i", 0.2643, 0.7436, 0.9458], ["H", "2i", 0.3036, 0.032, 0.8619], ["H", "2i", 0.3952, 0.9802, 0.4404], ["H", "2i", 0.3999, 0.43, 0.9759], ["H", "2i", 0.4171, 0.6921, 0.5318], ["H", "2i", 0.4265, 0.5606, 0.2109], ["Pd", "2i", 0.1797, 0.212, 0.2845], ["C", "2i", 0.0008, 0.9856, 0.2626], ["C", "2i", 0.0738, 0.7652, 0.8566], ["C", "2i", 0.1144, 0.0791, 0.7658], ["C", "2i", 0.1089, 0.8953, 0.3409], ["C", "2i", 0.1116, 0.7342, 0.3926], ["C", "2i", 0.1914, 0.8236, 0.8867], ["C", "2i", 0.2124, 0.9827, 0.8402], ["C", "2i", 0.2231, 0.6583, 0.4613], ["C", "2i", 0.3178, 0.9063, 0.428], ["C", "2i", 0.3282, 0.7457, 0.4787], ["C", "2i", 0.4587, 0.3817, 0.8766], ["Cl", "2i", 0.1278, 0.4745, 0.1937], ["Cl", "2i", 0.3072, 0.4039, 0.7933], ["Cl", "2i", 0.3625, 0.2702, 0.3747], ["Cl", "2i", 0.4892, 0.8174, 0.0547]], "relaxed_in": "r²SCAN+rVV10", "starting_structure": "a measured one from the Crystallography Open Database"}, "values": {"sites": {"N1": {"Vzz_1e21_V_per_m2": -3.81, "asymmetry": 0.12, "isotope": "14N", "quadrupole_coupling_size_MHz": 1.88, "highest_NQR_line_MHz": 1.47}, "N2": {"Vzz_1e21_V_per_m2": -3.68, "asymmetry": 0.17, "isotope": "14N", "quadrupole_coupling_size_MHz": 1.82, "highest_NQR_line_MHz": 1.44}, "H1": {"Vzz_1e21_V_per_m2": 2.87, "asymmetry": 0.08, "isotope": "2H", "quadrupole_coupling_size_MHz": 0.198, "highest_NQR_line_MHz": 0.153}, "H2": {"Vzz_1e21_V_per_m2": 2.75, "asymmetry": 0.07, "isotope": "2H", "quadrupole_coupling_size_MHz": 0.19, "highest_NQR_line_MHz": 0.146}, "H3": {"Vzz_1e21_V_per_m2": 2.89, "asymmetry": 0.08, "isotope": "2H", "quadrupole_coupling_size_MHz": 0.2, "highest_NQR_line_MHz": 0.154}, "H4": {"Vzz_1e21_V_per_m2": 2.81, "asymmetry": 0.05, "isotope": "2H", "quadrupole_coupling_size_MHz": 0.194, "highest_NQR_line_MHz": 0.148}, "H5": {"Vzz_1e21_V_per_m2": 2.86, "asymmetry": 0.05, "isotope": "2H", "quadrupole_coupling_size_MHz": 0.198, "highest_NQR_line_MHz": 0.151}, "H6": {"Vzz_1e21_V_per_m2": 2.8, "asymmetry": 0.04, "isotope": "2H", "quadrupole_coupling_size_MHz": 0.194, "highest_NQR_line_MHz": 0.147}, "H7": {"Vzz_1e21_V_per_m2": 2.76, "asymmetry": 0.06, "isotope": "2H", "quadrupole_coupling_size_MHz": 0.191, "highest_NQR_line_MHz": 0.146}, "H8": {"Vzz_1e21_V_per_m2": 2.62, "asymmetry": 0.04, "isotope": "2H", "quadrupole_coupling_size_MHz": 0.181, "highest_NQR_line_MHz": 0.138}, "H9": {"Vzz_1e21_V_per_m2": 2.83, "asymmetry": 0.06, "isotope": "2H", "quadrupole_coupling_size_MHz": 0.196, "highest_NQR_line_MHz": 0.149}, "H10": {"Vzz_1e21_V_per_m2": 2.65, "asymmetry": 0.04, "isotope": "2H", "quadrupole_coupling_size_MHz": 0.183, "highest_NQR_line_MHz": 0.139}, "Pd": {"Vzz_1e21_V_per_m2": null}, "C1": {"Vzz_1e21_V_per_m2": -2.35, "asymmetry": 0.64}, "C2": {"Vzz_1e21_V_per_m2": -3.35, "asymmetry": 0.93}, "C3": {"Vzz_1e21_V_per_m2": 3.08, "asymmetry": 0.22}, "C4": {"Vzz_1e21_V_per_m2": -2.37, "asymmetry": 0.62}, "C5": {"Vzz_1e21_V_per_m2": 3.24, "asymmetry": 0.23}, "C6": {"Vzz_1e21_V_per_m2": 3.36, "asymmetry": 0.12}, "C7": {"Vzz_1e21_V_per_m2": 3.88, "asymmetry": 0.04}, "C8": {"Vzz_1e21_V_per_m2": 3.95, "asymmetry": 0.05}, "C9": {"Vzz_1e21_V_per_m2": -3.17, "asymmetry": 0.9}, "C10": {"Vzz_1e21_V_per_m2": 3.35, "asymmetry": 0.16}, "C11": {"Vzz_1e21_V_per_m2": -5.18, "asymmetry": 0.72}, "Cl1": {"Vzz_1e21_V_per_m2": 18.1, "asymmetry": 0.19, "Vzz_axis": "towards a neighbouring Pd", "isotope": "35Cl", "quadrupole_coupling_size_MHz": 35.8, "highest_NQR_line_MHz": 18.0}, "Cl2": {"Vzz_1e21_V_per_m2": 36.0, "asymmetry": 0.07, "Vzz_axis": "towards a neighbouring C", "isotope": "35Cl", "quadrupole_coupling_size_MHz": 71.2, "highest_NQR_line_MHz": 35.6}, "Cl3": {"Vzz_1e21_V_per_m2": 18.2, "asymmetry": 0.15, "Vzz_axis": "along its bonds to H and Pd", "isotope": "35Cl", "quadrupole_coupling_size_MHz": 36.0, "highest_NQR_line_MHz": 18.0}, "Cl4": {"Vzz_1e21_V_per_m2": 35.4, "asymmetry": 0.08, "Vzz_axis": "towards a neighbouring C", "isotope": "35Cl", "quadrupole_coupling_size_MHz": 69.9, "highest_NQR_line_MHz": 35.0}}}, "ground_state": {"method": "r²SCAN+rVV10", "program": "dft", "energy_above_hull_meV_per_atom": 242, "magnetic_order": "none"}, "notes_on_the_results": {"notes": ["In 10²¹ V/m², Vzz comes out as −11.9 (asymmetry 0.04) at Pd. That isn't given as a value, since it's what is left of large parts that cancel, on which our codes have disagreed.", "By Löwdin's projections, Cl2's p orbital along the axis of Vzz holds 1.27 electrons, and the two across it 1.95 each on average; Cl3's p orbital along the axis of Vzz holds 1.65 electrons, and the two across it 1.95 each on average; Cl4's p orbital along the axis of Vzz holds 1.28 electrons, and the two across it 1.95 each on average. These counts move charge from anions to cations, so they compare only between sites with like neighbours, and to about 0.03 electron. In our tests such counts followed large changes of a gradient, but not always those of about 10%.", "Where the asymmetry is near 1, Vzz's sign and axis say little.", "The remaining notes are on the crystal's structure and ground state.", "Its volume ends 7% smaller than in the measured structure from which it began. The calculation leaves out thermal and zero-point expansion."]}, "run_times": {"this_property": ["r²SCAN+rVV10 single point with electric field gradients (56 atoms, 64 k-points): 22 s on 16 vCPUs (AMD EPYC).", "r²SCAN+rVV10 single point (56 atoms, 64 k-points): 39 s on 16 vCPUs (AMD EPYC).", "Together these used 16 vCPU-minutes."]}}